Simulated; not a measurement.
{"step": "SiHCl* → SiCl* + H*", "face": "MnP-type RhSi(011)", "about": "Part of a network of reactions for the thermal atomic layer deposition of RhSi on itself. The slab was cut from the crystal at rev-vdW-DF2's lattice (a = 5.570, b = 3.107, c = 6.393 Å), and is 7.0 Å thick, with its lowest 50% of atoms held and Si outermost. In rev-vdW-DF2 it had the lowest surface energy of 38 endings of 9 low-index faces that aren't polar, each in its smallest cell, at chemical potentials midway between those of the film's equilibria with its two neighbouring solids. In rev-vdW-DF2's tests of this slab with Cl, CO and an adatom, a finer k-mesh than the energies' moved an energy of adsorption by up to 0.02 eV (1.2%), and more held layers by 0.05 eV (3.8%), where the percentages are of those energies' mean size. The film is taken to be this form of the crystal, though it may grow in another, or be amorphous.", "method": "Plane-wave PAW DFT in our DFT code. rev-vdW-DF2 made the structures and vibrations, from starts that learned potentials proposed, and r²SCAN+rVV10, optB88-vdW and RPBE are single points on those structures. optB88-vdW is close kin to rev-vdW-DF2, so their agreement shows little, and RPBE has no dispersion, so it binds large fragments too weakly. A star marks what is adsorbed. Each fragment is alone in its cell on a clean face, where a film that grows is crowded and rough. Energies are electronic, with no zero-point energy unless they say so. The slab is Rh48Si48, with its lowest 48 atoms held, in a cell of 1.58 nm² by 22.5 Å, with a dipole correction. Its k-mesh is 2×2 shifted for structures and 2×2 shifted for energies, which are extrapolated from a Gaussian smearing of 0.2 eV. Each energy had a search for lower electronic states. rev-vdW-DF2's also tested for a magnet, and the other methods have spin only where it found one. Wavenumbers are with the slab held still, so by the reduced mass the stretch of a bond to one of its atoms is too low, by up to about half where that atom is much the lighter. Reactants and products are each at their lowest found, and apart, from runs that aren't among those timed here. Atoms count as bonded within 1.22 times the sum of their covalent radii plus 0.1 Å, and hollows of different stacking aren't told apart.", "search": "The learned potential PET-MAD began 18 scans and 40 guesses with the bonds half made, and refined the lowest, which it also tried at 24 other places. Another learned potential climbed from 32 copies of the lowest tops. DFT tried 3 of the lowest paths, and a lower one may exist. Moves between sites and conformers are taken to be faster than the step. One calculator jumped between all these structures, which is the likely cause of any warning on its trajectory's energy.", "known_errors": ["Against 15 barriers of small molecules on Ru, Rh, Ir and NiAl, derived from measurements (three are those of functionals that match molecular beams, one of them RPBE), the mean absolute error was 0.41 eV (46% of the mean size) in rev-vdW-DF2, 0.50 (55%) in r²SCAN+rVV10, 0.35 (39%) in optB88-vdW and 0.16 (18%) in RPBE. On average rev-vdW-DF2 put the 7 from the gas 0.56 eV (77%) too low, the 5 splittings on the surface 0.29 eV (31%) too low and the 3 recombinations 0.28 eV (22%) too high. In rev-vdW-DF2, 29 differences between them of over 0.2 eV (0.87 on average) were 58% off, and 86% had the right sign. So rev-vdW-DF2 missed our pass mark (0.2 eV and 25%, with differences under 50% off and 85% right in sign). RPBE met it. Trends between faces are barely tested. No measured case had a halogen, a precursor or a large ligand, or was on Mo or a silicide.", "A random 162 steps were searched again on PET-MAD alone, about three times as hard and from another seed. In rev-vdW-DF2 its top was over 0.1 eV lower (about 14% of a typical barrier) in 24, and that much higher in 11. Only 10 of the lower ones were converged saddles that lead to the products, and those were at most 0.5 eV lower.", "As a test of the program alone, VASP made r²SCAN+rVV10 single points on the same structures for 1099 steps of smaller fragments without spin. Its barriers differed from our DFT code's by a mean 0.004 eV (0.6% of their mean size), and by at most 0.03."], "outcome": "The top is a saddle that was converged on DFT's forces, with a negative curvature along its mode. DFT relaxations from its two sides gave the structures before and after it. Those could stop at 0.05 eV/Å, so either may be a shelf and no true minimum.", "top_above_the_reactants_eV": {"r²SCAN+rVV10": 0.53, "optB88-vdW": 0.57, "RPBE": 0.35}, "reaction_energy_eV": {"rev-vdW-DF2": 0.07, "r²SCAN+rVV10": 0.09, "optB88-vdW": 0.06, "RPBE": -0.14, "range": "0.23 eV, of values near zero (0.03 eV without RPBE)", "signs": "differ, but only by RPBE's"}, "rates": {"about": "By transition-state theory, at kT/h over the highest in free energy of the top and the two sides, with no tunnelling, diffusion or count of equivalent paths. Where two fragments meet, a constant is per site, and is to be multiplied by both coverages. The adsorbate's atoms vibrate harmonically on a rigid slab, with imaginary modes and those under 50 cm⁻¹ raised to that, which understates the entropy of what is loosely bound.", "°C": [200, 300, 400], "forward": {"rev-vdW-DF2_zero_point_change_to_the_top_eV": -0.08, "rev-vdW-DF2_prefactor_over_the_top_at_300_°C_per_s": "7.1e+12", "log10_rate_constant_per_s": {"rev-vdW-DF2": [8.4, 9.2, 9.8], "r²SCAN+rVV10": [8.0, 8.9, 9.5], "optB88-vdW": [7.6, 8.6, 9.3], "RPBE": [9.9, 10.5, 10.9], "range": [2.3, 1.9, 1.6], "range_without_RPBE": [0.8, 0.6, 0.5]}}, "backward": {"rev-vdW-DF2_zero_point_change_to_the_top_eV": -0.06, "rev-vdW-DF2_prefactor_over_the_top_at_300_°C_per_s": "5.7e+12", "log10_rate_constant_per_s": {"rev-vdW-DF2": [8.8, 9.6, 10.1], "r²SCAN+rVV10": [8.6, 9.4, 9.9], "optB88-vdW": [8.0, 8.8, 9.5], "RPBE": [8.1, 9.0, 9.6], "range": [0.8, 0.8, 0.6], "range_without_RPBE": [0.8, 0.8, 0.6]}}}, "in_rev-vdW-DF2": {"apart": {"SiHCl*": "Si to 2 Rh", "H*": "H to 1 Si", "SiCl*": "Si to 3 Rh and 2 Si"}, "along_the_path": {"before": {"eV_against_the_top_on_the_structures_mesh": -0.47, "parting_Si1–H2_Å": 1.5, "bonded": "Si to 2 Rh"}, "top": {"eV_against_the_top_on_the_structures_mesh": 0.0, "parting_Si1–H2_Å": 1.99, "bonded": "Si to 3 Rh and 2 Si; H to 1 Rh"}, "after": {"eV_against_the_top_on_the_structures_mesh": -0.12, "parting_Si1–H2_Å": 3.4, "bonded": "Si to 3 Rh and 2 Si; H to 1 Rh and 1 Si"}}, "at_the_top": {"bonds_to_the_slab_Å": {"Si1–Rh(s)": [2.46, 2.55, 2.65], "Si1–Si(s)": [2.48, 2.61], "H2–Rh(s)": [1.65]}, "own_bonds_Å": {"Si1–Cl3": 2.1}, "bader_charge_e": 0.17, "bader_charges_e": {"Si1": 1.07, "H2": -0.17, "Cl3": -0.73}, "work_function_eV": {"clean": 4.84, "with_it": 5.01}, "d_band_centre_of_the_bonded_atoms_when_clean_eV": -2.07, "largest_move_of_a_slab_atom_Å": 0.26, "wavenumbers_cm-1": "179i 64 85 174 211 219 411 501 1733", "structure_Å": "Si1 0.00 0.00 1.02; H2 1.65 1.08 1.23; Cl3 0.11 -0.57 3.04; Si(s) -0.11 0.45 -1.55; Rh(s) 0.58 -1.75 -0.61; Rh(s) -2.01 -0.76 -0.53; Rh(s) 2.02 0.75 -0.34; Si(s) -1.75 1.56 0.22"}}, "run_times": ["a search for a fragment's poses with the learned potential PET-MAD (99 atoms): 598 s on 16 vCPUs (Intel Xeon).", "a search for a step's saddles with the learned potential PET-MAD (99 atoms): 985 s on 16 vCPUs (AMD EPYC).", "rev-vdW-DF2 search for a saddle and its ends in our DFT code, with the learned potential PET-MAD choosing the steps (99 atoms): 3,395 s on 16 vCPUs (Intel Xeon).", "rev-vdW-DF2 relaxation of a slab in our DFT code (96 atoms): 34 s on 16 vCPUs (AMD EPYC).", "rev-vdW-DF2 single point on a slab in our DFT code, with a search for lower electronic states, 3 runs (96 to 99 atoms): 20 to 225 s each on 16 vCPUs (AMD EPYC).", "r²SCAN+rVV10 single point on a slab in our DFT code, with a search for lower electronic states, 2 runs (96 to 99 atoms): 95 to 98 s each on 16 vCPUs (AMD EPYC).", "optB88-vdW single point on a slab in our DFT code, with a search for lower electronic states, 2 runs (96 to 99 atoms): 34 s each on 16 vCPUs (AMD EPYC).", "RPBE single point on a slab in our DFT code, with a search for lower electronic states, 2 runs (96 to 99 atoms): 19 to 33 s each on 16 vCPUs (AMD EPYC).", "searches for saddles and their ends with a learned potential, and not DFT (99 atoms): 16 s on one shared H100.", "rev-vdW-DF2 force constants of an adsorbate by finite differences in our DFT code (99 atoms): 855 s on 16 vCPUs (Intel Xeon)."]}